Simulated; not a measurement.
{"formula": "LiSrN", "space_group": "Pnma", "property": "band gap", "method": {"name": "HSE06, without phonons or spin–orbit coupling, but for the values that name the coupling", "program": "dft", "known_error": "In our tests on 150 semiconductors to which it gave 1 to 4 eV, HSE06 missed the measured gap by 0.3 eV on average, and was up to about 1 eV too narrow in ionic ones."}, "notes": ["HSE06's band edges were sought on its k-mesh, at points where the ground state's bands lie at or near their edges, and where its own levels pointed to a narrower gap. So a place that symmetry doesn't fix is usually taken from those bands, and is only rough.", "Coordinates of k are in the reciprocal axes of the conventional cell."], "structure": {"cell": {"a": 9.124, "b": 3.762, "c": 5.779}, "sites": [["Li", "4c", 0.0367, 0.25, 0.076], ["Sr", "4c", 0.1587, 0.25, 0.5218], ["N", "4c", 0.4155, 0.25, 0.7271]], "relaxed_in": "r²SCAN", "starting_structure": "a calculated one from the Alexandria database"}, "values": {"band_gap_eV": 1.63, "gap_type": "indirect, but nearly direct", "valence_top_at": "near k = (0, 0.29, 0)", "conduction_bottom_at": "Γ", "least_direct_gap_eV": 1.66, "least_direct_gap_at": "Γ", "band_gap_with_spin_orbit_eV": 1.63}, "ground_state": {"method": "r²SCAN", "program": "dft", "energy_above_hull_meV_per_atom": 0, "band_gap_eV": 1.15, "magnetic_order": "none"}, "notes_on_the_results": {"notes": ["Spin–orbit coupling doesn't change the gap in r²SCAN on this structure, and so is taken not to change HSE06's."]}, "run_times": {"this_property": ["HSE06 single point with band energies (12 atoms, 105 k-points, bands at 7 k-points): 18 s on 16 vCPUs (Intel Xeon).", "r²SCAN+SOC single point with band energies (12 atoms, 48 k-points, with a search for the band edges over many further k-points): 14 s on 16 vCPUs (Intel Xeon).", "Together these used 8.5 vCPU-minutes.", "Of these, the runs added for a study of the band edges with spin–orbit coupling (methods run: r²SCAN+SOC) used 3.7 vCPU-minutes.", "A calculation may also rest on runs that weren't added for it."]}}